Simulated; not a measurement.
{"formula": "CsTiP2S8", "space_group": "Cc", "property": "electric field gradients and quadrupole couplings", "method": {"name": "r²SCAN+rVV10", "program": "dft", "known_error": "In our tests on 74 crystals, 83 quadrupole couplings of various elements lay typically 10% from the measured ones, and within 25% four times in five, though small ones can be far off."}, "notes": ["The gradients are for atoms at rest. Vzz is the tensor's principal value of largest size. A coupling is the size of eQVzz/h, for the isotope's tabulated quadrupole moment Q (Stone, IAEA, INDC(NDS)-0833, 2021). A site's number counts its element's sites in the structure's order.", "The remaining notes are on the crystal's structure and ground state.", "The gap in r²SCAN+rVV10 is typically 20 to 30% too narrow, by our tests."], "caution": "Some of these results are doubtful; see the notes after them.", "values": {"sites": {"Cs1": {"Vzz_1e21_V_per_m2": 1.94, "asymmetry": 0.73, "isotope": "133Cs", "quadrupole_coupling_size_MHz": 0.161, "highest_NQR_line_MHz": 0.033}, "Cs2": {"Vzz_1e21_V_per_m2": -2.08, "asymmetry": 0.21, "isotope": "133Cs", "quadrupole_coupling_size_MHz": 0.172, "highest_NQR_line_MHz": 0.037}, "Ti1": {"Vzz_1e21_V_per_m2": 1.45, "asymmetry": 0.86, "Vzz_axis": "at 37° to its shortest bond (to S)", "isotope": "49Ti", "quadrupole_coupling_size_MHz": 8.64, "highest_NQR_line_MHz": 1.71}, "Ti2": {"Vzz_1e21_V_per_m2": -1.6, "asymmetry": 0.53, "Vzz_axis": "at 76° to its shortest bond (to S)", "isotope": "49Ti", "quadrupole_coupling_size_MHz": 9.57, "highest_NQR_line_MHz": 1.99}, "P1": {"Vzz_1e21_V_per_m2": -3.37, "asymmetry": 0.78}, "P2": {"Vzz_1e21_V_per_m2": -3.19, "asymmetry": 0.52}, "P3": {"Vzz_1e21_V_per_m2": -0.53, "asymmetry": 0.92}, "P4": {"Vzz_1e21_V_per_m2": -0.5, "asymmetry": 0.95}, "S1": {"Vzz_1e21_V_per_m2": 15.4, "asymmetry": 0.32, "isotope": "33S", "quadrupole_coupling_size_MHz": 25.8, "highest_NQR_line_MHz": 13.1}, "S2": {"Vzz_1e21_V_per_m2": 18.2, "asymmetry": 0.12, "isotope": "33S", "quadrupole_coupling_size_MHz": 30.5, "highest_NQR_line_MHz": 15.3}, "S3": {"Vzz_1e21_V_per_m2": -23.0, "asymmetry": 0.79, "isotope": "33S", "quadrupole_coupling_size_MHz": 38.6, "highest_NQR_line_MHz": 21.2}, "S4": {"Vzz_1e21_V_per_m2": 18.2, "asymmetry": 0.11, "isotope": "33S", "quadrupole_coupling_size_MHz": 30.6, "highest_NQR_line_MHz": 15.3}, "S5": {"Vzz_1e21_V_per_m2": 15.9, "asymmetry": 0.25, "isotope": "33S", "quadrupole_coupling_size_MHz": 26.6, "highest_NQR_line_MHz": 13.4}, "S6": {"Vzz_1e21_V_per_m2": -23.8, "asymmetry": 0.8, "isotope": "33S", "quadrupole_coupling_size_MHz": 39.9, "highest_NQR_line_MHz": 22.0}, "S7": {"Vzz_1e21_V_per_m2": 15.6, "asymmetry": 0.35, "isotope": "33S", "quadrupole_coupling_size_MHz": 26.1, "highest_NQR_line_MHz": 13.3}, "S8": {"Vzz_1e21_V_per_m2": 15.5, "asymmetry": 0.27, "isotope": "33S", "quadrupole_coupling_size_MHz": 26.0, "highest_NQR_line_MHz": 13.2}, "S9": {"Vzz_1e21_V_per_m2": 15.9, "asymmetry": 0.34, "isotope": "33S", "quadrupole_coupling_size_MHz": 26.7, "highest_NQR_line_MHz": 13.6}, "S10": {"Vzz_1e21_V_per_m2": 15.3, "asymmetry": 0.37, "isotope": "33S", "quadrupole_coupling_size_MHz": 25.7, "highest_NQR_line_MHz": 13.1}, "S11": {"Vzz_1e21_V_per_m2": 15.8, "asymmetry": 0.29, "isotope": "33S", "quadrupole_coupling_size_MHz": 26.5, "highest_NQR_line_MHz": 13.4}, "S12": {"Vzz_1e21_V_per_m2": 15.4, "asymmetry": 0.2, "isotope": "33S", "quadrupole_coupling_size_MHz": 25.9, "highest_NQR_line_MHz": 13.0}, "S13": {"Vzz_1e21_V_per_m2": 15.5, "asymmetry": 0.27, "isotope": "33S", "quadrupole_coupling_size_MHz": 26.0, "highest_NQR_line_MHz": 13.2}, "S14": {"Vzz_1e21_V_per_m2": 15.3, "asymmetry": 0.31, "isotope": "33S", "quadrupole_coupling_size_MHz": 25.6, "highest_NQR_line_MHz": 13.0}, "S15": {"Vzz_1e21_V_per_m2": 15.4, "asymmetry": 0.25, "isotope": "33S", "quadrupole_coupling_size_MHz": 25.8, "highest_NQR_line_MHz": 13.1}, "S16": {"Vzz_1e21_V_per_m2": 15.3, "asymmetry": 0.33, "isotope": "33S", "quadrupole_coupling_size_MHz": 25.6, "highest_NQR_line_MHz": 13.0}}}, "structure": {"cell": {"a": 22.011, "b": 6.903, "c": 17.126, "beta": 98.38}, "sites": [["Cs", "4a", 0, 0.2048, 0], ["Cs", "4a", 0.1597, 0.2622, 0.7347], ["Ti", "4a", 0.2638, 0.3773, 0.0048], ["Ti", "4a", 0.4158, 0.1554, 0.7478], ["P", "4a", 0.0513, 0.2308, 0.2484], ["P", "4a", 0.1449, 0.364, 0.4936], ["P", "4a", 0.3353, 0.3244, 0.8655], ["P", "4a", 0.3433, 0.1503, 0.1405], ["S", "4a", 0.0172, 0.4919, 0.2792], ["S", "4a", 0.0706, 0.3046, 0.5392], ["S", "4a", 0.0758, 0.0608, 0.3536], ["S", "4a", 0.1182, 0.2435, 0.1851], ["S", "4a", 0.1531, 0.3592, 0.9523], ["S", "4a", 0.1595, 0.1607, 0.4022], ["S", "4a", 0.2302, 0.3241, 0.5584], ["S", "4a", 0.2501, 0.1579, 0.1106], ["S", "4a", 0.2774, 0.1306, 0.9066], ["S", "4a", 0.3171, 0.4208, 0.4181], ["S", "4a", 0.3223, 0.3463, 0.7457], ["S", "4a", 0.3679, 0.3763, 0.0758], ["S", "4a", 0.3718, 0.162, 0.2591], ["S", "4a", 0.381, 0.1026, 0.6082], ["S", "4a", 0.4237, 0.2242, 0.8886], ["S", "4a", 0.4752, 0.4263, 0.7047]], "relaxed_in": "r²SCAN+rVV10", "starting_structure": "a measured one from the Crystallography Open Database"}, "ground_state": {"method": "r²SCAN+rVV10", "program": "dft", "energy_above_hull_meV_per_atom": 0, "magnetic_order": "none"}, "notes_on_the_results": {"notes": ["Where the asymmetry is near 1, Vzz's sign and axis say little."]}, "run_times": {"this_property": ["r²SCAN+rVV10 single point with electric field gradients (48 atoms, 36 k-points): 73 s on 16 vCPUs (AMD EPYC)."]}}